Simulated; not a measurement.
{"formula": "CaMgNbO4F", "space_group": "C2/c", "property": "refractive index and optical absorption", "method": {"name": "r²SCAN by independent particles, moved to HSE06's gap, without excitons, local fields, phonons or spin–orbit coupling", "program": "dft", "known_error": "In our tests on 54 crystals with direct gaps over 1.2 eV, it missed the refractive index measured below the gap by 3% on average, while Abbe numbers were about a quarter too high, and absorption near the edge was often only half the measured."}, "notes": ["The onsets share the error of HSE06's gap. In our tests on 35 oxides of early transition metals to which it gave over 4 eV, HSE06's gap was always wider than the measured one, mostly an edge of absorption, by 1.0 eV on average.", "The remaining notes are on the crystal's structure and ground state.", "In a wide-gap oxide of Ti, V, Nb, Ta, Mo or W, the gap in r²SCAN is typically 0 to 15% below the measured edge of absorption, by our tests."], "values": {"refractive_index_at_long_wavelengths": 1.81, "electronic_permittivity": 3.27, "refractive_index_at_589_nm": 1.84, "refractive_index_at_589_nm_by_polarisation": {"at 11° from a": 1.82, "at 37° from c": 1.83, "along b": 1.85}, "birefringence_at_long_wavelengths": 0.032, "birefringence_at_589_nm": 0.033, "abbe_number": 43, "onset_of_direct_absorption_at_1_per_μm_eV": 6.6, "onset_above_band_gap_eV": 0.25, "onset_of_direct_absorption_at_10_per_μm_eV": 6.79, "direct_absorption_at_589_nm_per_μm": 0, "efficiency_of_an_ideal_solar_cell_0.5_μm_thick_by_direct_absorption_percent": 0.0}, "structure": {"cell": {"a": 6.978, "b": 9.179, "c": 7.374, "beta": 115.82}, "sites": [["Ca", "4e", 0, 0.3241, 0.25], ["Mg", "4a", 0, 0, 0], ["Nb", "4e", 0, 0.6857, 0.25], ["O", "8f", 0.1208, 0.2071, 0.6117], ["O", "8f", 0.1914, 0.4411, 0.9292], ["F", "4e", 0, 0.0777, 0.25]], "relaxed_in": "r²SCAN", "starting_structure": "a calculated one from the Open Quantum Materials Database"}, "ground_state": {"method": "r²SCAN", "program": "dft", "energy_above_hull_meV_per_atom": 61, "magnetic_order": "none"}, "notes_on_the_results": {"notes": ["Every transition is moved up by 0.99 eV, which makes the least direct gap 6.36 eV, as in HSE06. That is also its band gap, to within 0.02 eV.", "The transition across r²SCAN's least direct gap, at Γ, is weak: its Kane energy 2|p|²/m is 0.16 eV, as a mean over polarisations. That is summed over the 2 transitions within about 0.03 eV of the lowest. The first transition at that point whose mean Kane energy is 1 eV or more lies 0.43 eV higher.", "The polarisations' onsets lie close together: their spread, from where one reaches 1 per μm to where all do, is 0.05 eV.", "Up to 13 eV, the mean ε₂, smoothed by 0.1 eV, has peaks of 5.3 at 7.3 eV and 5.8 at 9.8 eV."]}, "run_times": {"this_property": ["HSE06 single point with band energies (16 atoms, 30 k-points, bands at 5 k-points): 14 s on 16 vCPUs (AMD EPYC).", "r²SCAN single point with independent-particle optics (16 atoms, 84 k-points, 131 bands, k·p interpolation between the k-points): 59 s on 4 vCPUs (AMD EPYC).", "r²SCAN single point with independent-particle optics (16 atoms, 84 k-points, 1 k-point for the optics, 50 empty bands): 23 s on 4 vCPUs (AMD EPYC).", "Together these used 9.2 vCPU-minutes."]}}